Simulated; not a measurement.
{"formula": "Sr2LaZn", "space_group": "P4mm", "property": "optical response and colour of a metal", "method": {"name": "r²SCAN", "program": "dft", "known_error": "In our tests on 21 metals, its reflectance near 633 nm missed the measured one by 4 percentage points in the median, but by 19 to 28 in copper, TiN and AuAl₂, and in an earlier test by 38 in VN."}, "notes": ["The spectrum is that of independent particles, without local fields or spin–orbit coupling. The free electrons' damping isn't calculated, but taken as 0.1 eV. The transitions between bands are smeared by 0.1 eV, and their lifetimes, which would smooth peaks and dips, are left out.", "A reflectance is a flat surface's at normal incidence, and the colour is that of its mirror reflection in daylight. They and ε are means over polarisations. The film is free-standing and has that mean ε, and the sunlight is AM1.5G. The sphere is far smaller than the wavelength, and a value for a range is a mean over photon energy.", "These are the figures of the magnetic order that is given, and can change much with that order. The plasma energy and colour can be far off if the moments are false. r²SCAN misplaces the f levels of La, so the transitions from or to them are unreliable.", "The lowest plasmon is taken as the first energy at which ε₁ rises through zero with an ε₂ under 2, or under 5 if that zero is sharp. The strongest peak of energy loss can lie far higher. Over 8 eV ε₁ often grazes zero, so the plasmon can be many eV wide, and another zero could have counted. Its energy hasn't been tested against measurement.", "The remaining notes are on the crystal's structure and ground state.", "r²SCAN can give a metal moments that are too large, or that the real one lacks, and can choose the wrong order."], "structure": {"cell": {"a": 3.923, "c": 10.222}, "sites": [["Sr", "1a", 0, 0, 0], ["Sr", "1b", 0.5, 0.5, 0.3426], ["La", "1a", 0, 0, 0.6497], ["Zn", "1b", 0.5, 0.5, 0.8015]], "relaxed_in": "r²SCAN", "starting_structure": "a calculated one from the Alexandria database"}, "values": {"unscreened_plasma_energy_of_free_electrons_eV": 1.72, "least_unscreened_plasma_energy_over_polarisations_eV": 1.18, "polarisation_of_plasmon_and_onset": "across c", "lowest_plasmon_eV": 9.55, "interband_onset_eV": null, "reflectance_percent": {"450 nm": 52, "550 nm": 59, "633 nm": 61, "650 nm": 62}, "permittivity_at_633_nm": {"ε1": -7.5, "ε2": 12}, "interband_ε2": {"0.5 eV": 53, "0.75 eV": 37, "1 eV": 41, "1.25 eV": 22, "1.5 eV": 24, "2 eV": 12, "3 eV": 4.3, "5 eV": 3.5}, "plasmonic_quality_−ε1/ε2_at_633_nm": 0.61, "colour_CIELAB": {"L*": 81, "a*": 0, "b*": 5, "C*": 5}, "sunlight_absorbed_by_an_opaque_piece_percent": 40, "daylight_through_a_10_nm_film_percent": 40, "width_of_hyperbolic_range_eV": 0.0, "absorption_of_a_small_sphere_in_water_um2_per_um3": {"400 to 700 nm": 36, "700 to 1350 nm": 5.7}, "mean_interband_ε2_from_800_to_2500_nm": 34}, "ground_state": {"method": "r²SCAN", "program": "dft", "energy_above_hull_meV_per_atom": 57, "magnetic_order": "ferromagnetic"}, "notes_on_the_results": {"notes": ["The free electrons' plasma energy is 1.72 eV (1.9 across c and 1.2 along c). The plasmon is given for light polarised across c, where the crystal conducts best. That polarisation's ε₁ first rises through zero at 0.18 eV, but with an ε₂ of 80 that is too damped to count as a plasmon. The lowest zero that is sharp, or has little loss, is the plasmon at 9.55 eV.", "Up to 8 eV, the mean ε₂ of the transitions between bands has local peaks of 56 at 0.4 eV and 3.9 at 4.2 eV. For light polarised across c, the ε₂ of the transitions between bands is already over 1 at 0.3 eV, the lowest energy that is looked at, so no onset is given. A clear window, in which it stays under 1 just above the plasmon, is looked for only where the plasmon lies under 5 eV.", "At 633 nm, depending on the polarisation, it reflects 64% across c and 56% along c, a contrast of 8 points.", "Between 0.5 and 5 eV, a small sphere of it in water absorbs with its most prominent peak at 3.60 eV, where its cross-section for each volume is 92 μm² per μm³ and ε is −1.9 + 2.8i for the polarisation that absorbs most. The sphere's plasmon needs ε₁ near −3.5 and a small ε₂.", "From 3.95 eV to 4.38 eV, ε₁ is negative for one polarisation and positive for another, and that is the widest of several such stretches. But to count as hyperbolic it has to be larger in size than ε₂ in both, and no such range is 0.05 eV wide. Within that stretch it comes nearest at 4.28 eV, where ε is −0.85 + 3.7i across c and 0.13 + 3.9i along c."]}, "run_times": {"this_property": ["r²SCAN single point with independent-particle optics (4 atoms, 1,352 k-points, 676-point k-mesh for the optics, 87 bands, k·p interpolation between the k-points, spin-polarised): 2.8 min on 4 vCPUs (AMD EPYC)."]}}